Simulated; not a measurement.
{"formula": "Nb5Ga2Sb", "space_group": "I4/mcm", "property": "optical response and colour of a metal", "method": {"name": "r²SCAN", "program": "dft", "known_error": "In our tests on 21 metals, its reflectance near 633 nm missed the measured one by 4 percentage points in the median, but by 19 to 28 in copper, TiN and AuAl₂, and in an earlier test by 38 in VN."}, "notes": ["The spectrum is that of independent particles, without local fields or spin–orbit coupling. The free electrons' damping isn't calculated, but taken as 0.1 eV. The transitions between bands are smeared by 0.1 eV, and their lifetimes, which would smooth peaks and dips, are left out.", "A reflectance is a flat surface's at normal incidence, and the colour is that of its mirror reflection in daylight. They and ε are means over polarisations. The film is free-standing and has that mean ε, and the sunlight is AM1.5G. The sphere is far smaller than the wavelength, and a value for a range is a mean over photon energy.", "The lowest plasmon is taken as the first energy at which ε₁ rises through zero with an ε₂ under 2, or under 5 if that zero is sharp. The strongest peak of energy loss can lie far higher. Over 8 eV ε₁ often grazes zero, so the plasmon can be many eV wide, and another zero could have counted. Its energy hasn't been tested against measurement."], "structure": {"cell": {"a": 6.801, "c": 12.215}, "sites": [["Nb", "4c", 0, 0, 0], ["Nb", "16l", 0.1632, 0.6632, 0.148], ["Ga", "8h", 0.3681, 0.8681, 0], ["Sb", "4a", 0, 0, 0.25]], "relaxed_in": "r²SCAN", "starting_structure": "a calculated one from the Alexandria database"}, "values": {"unscreened_plasma_energy_of_free_electrons_eV": 2.52, "least_unscreened_plasma_energy_over_polarisations_eV": 2.4, "polarisation_of_plasmon_and_onset": "none, as they are those of the mean ε", "lowest_plasmon_eV": 19.13, "interband_onset_eV": null, "reflectance_percent": {"450 nm": 49, "550 nm": 50, "633 nm": 51, "650 nm": 51}, "permittivity_at_633_nm": {"ε1": 4.7, "ε2": 21}, "interband_ε2": {"0.5 eV": 73, "0.75 eV": 50, "1 eV": 37, "1.25 eV": 31, "1.5 eV": 24, "2 eV": 20, "3 eV": 16, "5 eV": 9.7}, "colour_CIELAB": {"L*": 76, "a*": 0, "b*": 1, "C*": 1}, "sunlight_absorbed_by_an_opaque_piece_percent": 45, "daylight_through_a_10_nm_film_percent": 23, "width_of_hyperbolic_range_eV": 0.0, "absorption_of_a_small_sphere_in_water_um2_per_um3": {"400 to 700 nm": 12, "700 to 1350 nm": 5.0}, "mean_interband_ε2_from_800_to_2500_nm": 40}, "ground_state": {"method": "r²SCAN", "program": "dft", "energy_above_hull_meV_per_atom": 0, "magnetic_order": "none"}, "notes_on_the_results": {"notes": ["The free electrons' plasma energy is 2.52 eV (2.6 across c and 2.4 along c). The mean ε₁ first rises through zero at 0.67 eV, but with an ε₂ of 57 that is too damped to count as a plasmon. The lowest zero that is sharp, or has little loss, is the plasmon at 19.13 eV.", "The mean ε₂ of the transitions between bands is already over 1 at 0.3 eV, the lowest energy that is looked at, so no onset is given. A clear window, in which it stays under 1 just above the plasmon, is looked for only where the plasmon lies under 5 eV.", "The absorption of a small sphere of it in water has no strong, clear peak between 0.5 and 5 eV, but rises to 52 μm² per μm³ by 5 eV. The sphere's plasmon needs ε₁ near −3.5 and a small ε₂.", "From 0.86 eV to 1.61 eV, ε₁ is negative for one polarisation and positive for another, and that is the widest of several such stretches. But to count as hyperbolic it has to be larger in size than ε₂ in both, and no such range is 0.05 eV wide. Within that stretch it comes nearest at 1.42 eV, where ε is 4.6 + 25i across c and −4.8 + 26i along c."]}, "run_times": {"this_property": ["r²SCAN single point with independent-particle optics (16 atoms, 245 k-points, 240 bands, k·p interpolation between the k-points): 3.9 min on 4 vCPUs (AMD EPYC)."]}}